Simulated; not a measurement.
{"formula": "Ba5OSe4", "space_group": "I4", "property": "relaxed structure and formation energy", "method": {"name": "r²SCAN+rVV10", "program": "dft", "known_error": "On compounds with a large volume per atom in our tests, it missed measured formation enthalpies by 0.06 eV per atom and volumes by 1.7% on average. Its competing phases and elements may have used one too. Put on one zero, their energies agreed within 0.13 meV per atom in nine of ten, but about one magnetic run in fifty ended in another state."}, "notes": ["A learned potential took the relaxation's first steps, and DFT finished it. No distortion of lower symmetry was looked for, except any that an order of spins or orbitals brings, so the crystal may be unstable against one.", "The hull is built from a list of measured and predicted phases of these elements, in the same method. Most of those were relaxed by a learned potential and then loosely by DFT, which in a few left the potential's cell as it was.", "A label such as Ba1 counts that element's sites, in the structure's order.", "The formation energy is relative to bcc Ba, O₂ molecules and trigonal Se.", "Our list of phases has no other structure of this formula, so none was compared.", "The gap in r²SCAN+rVV10 is typically 20 to 30% too narrow, by our tests."], "values": {"formation_energy_eV_per_atom": -2.397, "energy_above_hull_meV_per_atom": 85, "cohesive_energy_eV_per_atom": 4.88, "band_gap_eV": 2.39, "gap_is_direct": false, "least_direct_gap_eV": 2.53, "density_g_per_cm3": 5.09, "volume_Å3_per_atom": 33.25, "magnetic_order": "none", "dimensions_of_bonding": 3, "is_polar": true, "nearest_neighbours_Å": {"Ba–O": 2.51, "Ba–Se": 3.2}, "neighbours": {"Ba1": "1 O at 2.51 Å and 4 Se at 3.20 Å [BaOSe₄ square pyramid]", "Ba2": "1 O at 2.93 Å and 5 Se at 3.20 to 3.40 Å [BaOSe₅ octahedron, angles 84 to 102°]", "O": "5 Ba (1 at 2.51 and 4 at 2.93 Å)", "Se": "6 Ba at 3.20 to 3.40 Å"}, "lowest_mixture_of_other_formulas": [{"formula": "BaSe", "space_group": "Fm-3m", "share_of_atoms": 0.8, "formation_energy_eV_per_atom": -2.395, "structure_is_from": "the Materials Project"}, {"formula": "BaO", "space_group": "Fm-3m", "share_of_atoms": 0.2, "formation_energy_eV_per_atom": -2.831, "structure_is_from": "the Materials Project"}], "energy_above_that_mixture_meV_per_atom": 85}, "structure": {"cell": {"a": 10.071, "c": 6.557}, "sites": [["Ba", "2a", 0, 0, 0], ["Ba", "8c", 0.0894, 0.2741, 0.4414], ["O", "2a", 0, 0, 0.3828], ["Se", "8c", 0.093, 0.3008, 0.9374]], "relaxed_in": "r²SCAN+rVV10", "before_relaxation": {"source": "a calculated one from the Alexandria database", "space_group": "I4", "cell": {"a": 10.21, "c": 6.65}, "sites": [["Ba", "2a", 0, 0, 0], ["Ba", "8c", 0.09, 0.2763, 0.4405], ["O", "2a", 0, 0, 0.3808], ["Se", "8c", 0.0944, 0.3003, 0.9367]]}}, "notes_on_the_results": {"notes": ["Through its 1 O and 4 Se, Ba1 shares edges with 8 Ba, and corners with 8 Ba (Ba–Se–Ba 93 to 169°). Through its 1 O and 5 Se, Ba2 shares edges with 11 Ba, and corners with 7 Ba (Ba–Se/O–Ba 93 to 174°).", "No moments survive from a start with parallel spins.", "The band gap is indirect, from Γ to the zone-boundary point k = (1, 0, 0). The least direct gap lies at the zone-boundary point k = (1, 0, 0). Here k is in the reciprocal axes of the conventional cell."]}, "run_times": {"relaxation_and_ground_state": ["The learned potential PET-MAD, first guess at the structure, which DFT may not use (10 atoms): 17 s on 4 vCPUs (AMD EPYC).", "r²SCAN+rVV10 single point, 2 runs (10 atoms): 20 s (108 k-points) and 22 s (32 k-points, spin-polarised) on 4 vCPUs (AMD EPYC).", "r²SCAN+rVV10 relaxation (10 atoms, 32 k-points, 5 steps): 22 s on 4 vCPUs (AMD EPYC).", "r²SCAN+rVV10 single point with band energies, 6 runs (10 atoms, 32 k-points): from 13 s (bands at 10 k-points) to 27 s (bands at 37 k-points) on 4 vCPUs (AMD EPYC), summing to 1.9 min.", "Together these used 13 vCPU-minutes."]}}